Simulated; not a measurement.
{"series": "on hydroxylated bixbyite In₂O₃(111), with 3.4 bridging OH per nm²: MCl₄ binds at O–H and loses Cl as HCl", "what_changes": "the central atom M", "about": "These values are gathered from the members' own records, and the series may have further members that aren't given here. A pair of members is compared in the methods that have both. The methods disagree on it if two put it in opposite orders, each by more than any stated margin, and it's otherwise too close to tell if one is within that margin. Signs are counted likewise. A percentage is null where the mean size is within the margin. Agreement between methods doesn't show that they're right.", "quantities": [{"quantity": "the adsorption energy, in eV", "methods_and_checks": ["Plane-wave PAW DFT on slabs in VASP 6.6.1, with no zero-point terms. A learned potential proposed the structures, r²SCAN+rVV10 converged them, and any other method is a single point on those. This sort of step missed our check against measurements. Against 4 measured apparent activation energies, of silanes with silica's OH and of water with Al–CH₃, with zero-point terms added, r²SCAN+rVV10 was off by 0.27 eV on average (31% of their mean size), and too low in 2. On the same structures the error was 0.26 eV (30%) in HSE06-D3(BJ), 0.28 eV (33%) in rev-vdW-DF2, 0.48 eV (56%) in RPBE. Of 5 differences over 0.3 eV between those cases, r²SCAN+rVV10 had the right sign in 3, and was off by 0.45 eV (55%) on average. One reference was measured in supercritical CO₂, and one is our slope through two measured rates. No barrier of a metal precursor, or on a nitride, was checked. As a rough test of energies, one molecule's ligand exchanges in r²SCAN+rVV10 released this share of a whole cycle's measured heat, which includes the film's condensation: 72% for Al₂O₃. These checks, and any counts of repeated searches, are from calculations in our DFT code, another code. On our DFT code's structures for 81 cases, VASP's barriers and energies differed from that code's by a mean 0.016 eV in r²SCAN+rVV10 (1.4% of their mean size), by 0.009 eV or less in HSE06-D3(BJ) and RPBE (under 1%), and by 0.031 eV in rev-vdW-DF2 (3%). In the 38 quickest of 64 cases that were repeated whole, r²SCAN+rVV10's values differed by a median 0.013 eV (1%). But three of those searches ended with another path or site, and had values up to fourfold, or 1.5 eV, apart. RPBE has no dispersion term, so can put a state that dispersion binds, as it does a large adsorbed molecule, far too high. The methods' agreement is therefore also counted without it."], "members": [{"member": "Si", "note": "Its own record lists a doubt. In its adsorbed state a bond of the surface's own has already changed. Its path starts with one bond already parted, for which no saddle was located.", "r²SCAN+rVV10": -1.48, "HSE06-D3(BJ)": -1.68, "rev-vdW-DF2": -1.23, "RPBE": 0.08}, {"member": "Ti", "note": "Its own record lists a doubt. In its adsorbed state a bond of the surface's own has already changed.", "r²SCAN+rVV10": -2.74, "HSE06-D3(BJ)": -3.04, "rev-vdW-DF2": -2.14, "RPBE": -0.54}, {"member": "Zr", "note": "Its own record lists a doubt. In its adsorbed state a bond of the surface's own has already changed.", "r²SCAN+rVV10": -2.96, "HSE06-D3(BJ)": -3.23, "rev-vdW-DF2": -2.41, "RPBE": -0.64}], "agreement": {"margin": 0.03, "all methods but RPBE": {"on_each_member's_sign": {"agree": 3, "disagree": 0}, "on_each_pair's_order": {"agree": 3, "disagree": 0}}, "all methods": {"on_each_member's_sign": {"agree": 2, "disagree": 1}, "on_each_pair's_order": {"agree": 3, "disagree": 0}}, "HSE06-D3(BJ) against r²SCAN+rVV10": {"on_each_member's_sign": {"agree": 3, "disagree": 0}, "on_each_pair's_order": {"agree": 3, "disagree": 0}, "mean_difference": -0.257, "mean_absolute_difference_as_percent_of_the_mean_size": 10.7, "mean_absolute_difference_in_changes_between_members_as_percent_of_their_mean_size": 6.8}, "rev-vdW-DF2 against r²SCAN+rVV10": {"on_each_member's_sign": {"agree": 3, "disagree": 0}, "on_each_pair's_order": {"agree": 3, "disagree": 0}, "mean_difference": 0.467, "mean_absolute_difference_as_percent_of_the_mean_size": 19.5, "mean_absolute_difference_in_changes_between_members_as_percent_of_their_mean_size": 23.6}, "RPBE against r²SCAN+rVV10": {"on_each_member's_sign": {"agree": 2, "disagree": 1}, "on_each_pair's_order": {"agree": 3, "disagree": 0}, "mean_difference": 2.03, "mean_absolute_difference_as_percent_of_the_mean_size": 84.7, "mean_absolute_difference_in_changes_between_members_as_percent_of_their_mean_size": 51.4}}}, {"quantity": "the reaction energy, in eV", "methods_and_checks": ["Plane-wave PAW DFT on slabs in VASP 6.6.1, with no zero-point terms. A learned potential proposed the structures, r²SCAN+rVV10 converged them, and any other method is a single point on those. This sort of step missed our check against measurements. Against 4 measured apparent activation energies, of silanes with silica's OH and of water with Al–CH₃, with zero-point terms added, r²SCAN+rVV10 was off by 0.27 eV on average (31% of their mean size), and too low in 2. On the same structures the error was 0.26 eV (30%) in HSE06-D3(BJ), 0.28 eV (33%) in rev-vdW-DF2, 0.48 eV (56%) in RPBE. Of 5 differences over 0.3 eV between those cases, r²SCAN+rVV10 had the right sign in 3, and was off by 0.45 eV (55%) on average. One reference was measured in supercritical CO₂, and one is our slope through two measured rates. No barrier of a metal precursor, or on a nitride, was checked. As a rough test of energies, one molecule's ligand exchanges in r²SCAN+rVV10 released this share of a whole cycle's measured heat, which includes the film's condensation: 72% for Al₂O₃. These checks, and any counts of repeated searches, are from calculations in our DFT code, another code. On our DFT code's structures for 81 cases, VASP's barriers and energies differed from that code's by a mean 0.016 eV in r²SCAN+rVV10 (1.4% of their mean size), by 0.009 eV or less in HSE06-D3(BJ) and RPBE (under 1%), and by 0.031 eV in rev-vdW-DF2 (3%). In the 38 quickest of 64 cases that were repeated whole, r²SCAN+rVV10's values differed by a median 0.013 eV (1%). But three of those searches ended with another path or site, and had values up to fourfold, or 1.5 eV, apart. RPBE has no dispersion term, so can put a state that dispersion binds, as it does a large adsorbed molecule, far too high. The methods' agreement is therefore also counted without it."], "members": [{"member": "Si", "note": "Its own record lists a doubt.", "r²SCAN+rVV10": -1.05, "HSE06-D3(BJ)": -1.2, "rev-vdW-DF2": -0.91, "RPBE": -0.3}, {"member": "Ti", "note": "Its own record lists a doubt.", "r²SCAN+rVV10": -1.08, "HSE06-D3(BJ)": -1.38, "rev-vdW-DF2": -0.91, "RPBE": -0.37}, {"member": "Zr", "note": "Its own record lists a doubt.", "r²SCAN+rVV10": -1.27, "HSE06-D3(BJ)": -1.57, "rev-vdW-DF2": -0.99, "RPBE": 0.04}], "agreement": {"margin": 0.03, "all methods but RPBE": {"on_each_member's_sign": {"agree": 3, "disagree": 0}, "on_each_pair's_order": {"agree": 2, "disagree": 0, "too_close_to_tell": 1}}, "all methods": {"on_each_member's_sign": {"agree": 2, "disagree": 1}, "on_each_pair's_order": {"agree": 0, "disagree": 2, "too_close_to_tell": 1}}, "HSE06-D3(BJ) against r²SCAN+rVV10": {"on_each_member's_sign": {"agree": 3, "disagree": 0}, "on_each_pair's_order": {"agree": 2, "disagree": 0, "too_close_to_tell": 1}, "mean_difference": -0.25, "mean_absolute_difference_as_percent_of_the_mean_size": 22.1, "mean_absolute_difference_in_changes_between_members_as_percent_of_their_mean_size": 68.2}, "rev-vdW-DF2 against r²SCAN+rVV10": {"on_each_member's_sign": {"agree": 3, "disagree": 0}, "on_each_pair's_order": {"agree": 2, "disagree": 0, "too_close_to_tell": 1}, "mean_difference": 0.197, "mean_absolute_difference_as_percent_of_the_mean_size": 17.4, "mean_absolute_difference_in_changes_between_members_as_percent_of_their_mean_size": 63.6}, "RPBE against r²SCAN+rVV10": {"on_each_member's_sign": {"agree": 2, "disagree": 1}, "on_each_pair's_order": {"agree": 0, "disagree": 2, "too_close_to_tell": 1}, "mean_difference": 0.923, "mean_absolute_difference_as_percent_of_the_mean_size": 81.5, "mean_absolute_difference_in_changes_between_members_as_percent_of_their_mean_size": 272.7}}}]}